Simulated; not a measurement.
{"formula": "PdSe", "space_group": "P4_2/mbc", "property": "each d shell's own U and V, and the gap and moments with them", "method": {"name": "linear response for U and V in r²SCAN, starting from the crystal as relaxed in r²SCAN", "program": "dft", "settings": {"element": "Pd"}, "run_in": "r²SCAN+U+V", "as_run": ["The DFT code calculated U and V by linear response in r²SCAN, without spin and with no atom moved, and repeated that until they were self-consistent."], "by_quantity": ["band gap: r²SCAN with its own U and V"], "in_general": "U, the repulsion within a d shell, and V, that with the ligands' p shells, come from their occupations' response to shifted levels, self-consistently in r²SCAN, on the ground state's structure and magnetic order. A U belongs to its functional and orbitals, here the 2+ ions'. Gaps missed measured ones by 0.4 eV on average in chlorides, bromides and chalcogenides, and 1 in oxides. MnF₂'s is over 3 eV too narrow. The DFT code calculates the states, their responses and each U and V. Our own scripts take means, gaps and orbitals' shares from its outputs, and the middle of any V that it gives only as a range.", "caveats": ["U and V are calculated, but the orbitals on which they act were chosen here partly for giving gaps nearer to some measured ones, perhaps including this crystal's."]}, "notes": ["The DFT code calculated U and V by linear response in r²SCAN, without spin and with no atom moved, and repeated that until they were self-consistent."], "structure": {"cell": {"a": 11.688, "c": 7.057}, "sites": [["Pd", "8g", 0.1128, 0.6128, 0.25], ["Pd", "8h", 0.0448, 0.1303, 0], ["Pd", "8h", 0.2314, 0.3578, 0], ["Se", "8g", 0.4036, 0.9036, 0.25], ["Se", "16i", 0.1103, 0.823, 0.2245]], "relaxed_in": "r²SCAN", "starting_structure": "a measured one from the Crystallography Open Database"}, "values": {"mean_U_by_linear_response_in_r²SCAN_in_eV": 7.27, "mean_V_to_the_ligands_by_linear_response_in_r²SCAN_in_eV": 0.59, "band_gap_by_r²SCAN+U+V_in_eV": 0.81, "band_gap_by_r²SCAN+U_with_its_own_U_and_no_V_in_eV": 0.68, "largest_moment_of_an_atom_by_r²SCAN+U+V_in_μB": 0}, "notes_on_the_results": {"notes": ["U: Pd1 7.27, Pd2 7.28 and Pd3 7.25 eV. V: Pd–Se 0.62 eV at 2.43 Å and 0.67 eV at 2.49 Å, with 0.49 to 0.62 eV at lengths between.", "Raising the d levels of one Pd atom drives electrons out of its shell at 0.186 per eV with the potential held, and at 0.0817 once the other electrons have responded, on average over the Pd atoms. U is roughly the difference of those two rates' reciprocals.", "Occupations of the natural d orbitals, out of 1: Pd1, 9.02 electrons, 0.97 × 4, 0.62 of each spin; Pd2, 9.03 electrons, 0.97 × 4, 0.63 of each spin; Pd3, 9.03 electrons, 0.97 × 4, 0.63 of each spin.", "Band gap: U and V give 0.81 eV, the same U alone gives 0.68 eV, and plain r²SCAN gives 0.35 eV.", "Within 0.3 eV of the k-mesh's band edges, the valence band is 89% Se p and 8% Pd d, and the conduction band 45% Pd d and 42% Se p. Here d is counted on the 2+ ions' orbitals."]}, "run_times": {"this_calculation": ["r²SCAN+U+V self-consistent Hubbard parameters by DFPT with ground states and bands (48 atoms, 2 k-points, 2-point q-mesh): 25 min on 60 vCPUs (AMD EPYC)."]}}